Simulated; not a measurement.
{"formula": "Ca8Pd3Pt2", "space_group": "Cmmm", "property": "Bader charges", "method": {"name": "r²SCAN, with Bader's analysis of the density", "program": "our DFT code", "known_error": "In our tests on over 100 crystals, our DFT code's and VASP's mean charges of an element differed by 0.01 e in the median, and by about 0.3 e at most, in perchlorates, where our DFT code's match a calculation with all the electrons."}, "notes": ["Sites are numbered by element in the order of the structure's list, and are given only where an element's atoms differ by 0.05 e or more.", "A Bader charge is not an oxidation state: in a salt it's usually smaller, and in an alloy it also counts how the atoms share the space.", "Our own script averages the atoms' charges, and gives any maximum of the density on a bond between two like atoms of a non-metal or metalloid to those atoms.", "Electrons between the atoms, as in an electride, count as an atom's unless the density has a maximum there.", "The values leave out spin–orbit coupling."], "values": {"mean_charges_e": {"Ca": 1.28, "Pd": -1.81, "Pt": -2.42}, "charges_of_unlike_sites_e": {"Pd1": -1.28, "Pd2": -2.07}, "mean_basin_volumes_Å3": {"Ca": 16.0, "Pd": 38.4, "Pt": 48.2}}, "structure": {"cell": {"a": 9.863, "b": 13.97, "c": 4.924}, "sites": [["Ca", "4i", 0, 0.1261, 0], ["Ca", "4i", 0, 0.3736, 0], ["Ca", "8q", 0.2497, 0.1261, 0.5], ["Pd", "2c", 0.5, 0, 0.5], ["Pd", "4g", 0.2554, 0, 0], ["Pt", "4j", 0, 0.2507, 0.5]], "relaxed_in": "r²SCAN", "starting_structure": "a calculated one from the Alexandria database"}, "ground_state": {"method": "r²SCAN", "program": "our DFT code", "energy_above_hull_meV_per_atom": 36, "magnetic_order": "none"}, "run_times": {"this_property": ["Our DFT code, r²SCAN single point with Bader charges (13 atoms, 250 k-points): 16 s on 16 vCPUs (AMD EPYC)."]}}